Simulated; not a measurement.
{"series": "Capture at the (0/-1) level of Sn_Ge in germanium, alone and with a neighbouring defect", "what_changes": "the neighbour", "about": "These values are gathered from the members' own records, and the series may have further members that aren't given here. A pair of members is compared in the methods that have both. The methods disagree on it if two put it in opposite orders, each by more than any stated margin, and it's otherwise too close to tell if one is within that margin. Signs are counted likewise. A percentage is null where the mean size is within the margin. Agreement between methods doesn't show that they're right.", "quantities": [{"quantity": "the level above the valence band, in eV", "methods_and_checks": ["DFT, in supercells of 120 to 224 sites, with the screened hybrid HSE06, r²SCAN with 1/ε∞ of exact exchange (DD-r²SCAN), the middle-range hybrid HISS and plain r²SCAN. Each has its own band edges and its own curves, along the line between the two charges' minima. A small v is a vacancy. HSE06's levels passed their lab check, missing 55 measured ones, mostly in Si, Ge and GaN, by 0.13 eV on average (10% of the gap), while HISS's and r²SCAN's failed it. HSE06's differences within a host missed by 0.14 eV, nearly their own mean size, its only three in oxides were about 0.4 eV too shallow, and no gate oxide or silicon nitride was checked."], "members": [{"member": "Sn_Ge–H_i", "note": "0 is never the stable charge.", "HSE06": 0.23, "DD-r²SCAN": 0.23, "HISS": 0.39, "r²SCAN": 0.11}, {"member": "N_Ge–Sn_Ge", "note": "Its own record has further notes.", "HSE06": 0.48, "DD-r²SCAN": 0.41, "HISS": 0.48, "r²SCAN": 0.33}], "agreement": {"margin": 0.03, "all methods": {"on_each_member's_sign": {"agree": 2, "disagree": 0}, "on_each_pair's_order": {"agree": 1, "disagree": 0}}, "DD-r²SCAN against HSE06": {"on_each_member's_sign": {"agree": 2, "disagree": 0}, "on_each_pair's_order": {"agree": 1, "disagree": 0}, "mean_difference": -0.035, "mean_absolute_difference_as_percent_of_the_mean_size": 9.9, "mean_absolute_difference_in_changes_between_members_as_percent_of_their_mean_size": 28.0}, "HISS against HSE06": {"on_each_member's_sign": {"agree": 2, "disagree": 0}, "on_each_pair's_order": {"agree": 1, "disagree": 0}, "mean_absolute_difference_as_percent_of_the_mean_size": 22.5, "mean_absolute_difference_in_changes_between_members_as_percent_of_their_mean_size": 64.0}, "r²SCAN against HSE06": {"on_each_member's_sign": {"agree": 2, "disagree": 0}, "on_each_pair's_order": {"agree": 1, "disagree": 0}, "mean_difference": -0.135, "mean_absolute_difference_as_percent_of_the_mean_size": 38.0, "mean_absolute_difference_in_changes_between_members_as_percent_of_their_mean_size": 12.0}}}, {"quantity": "the mean of the two charges' relaxation energies, in eV", "methods_and_checks": ["DFT, in supercells of 120 to 224 sites, with the screened hybrid HSE06, r²SCAN with 1/ε∞ of exact exchange (DD-r²SCAN), the middle-range hybrid HISS and plain r²SCAN. Each has its own band edges and its own curves, along the line between the two charges' minima. A small v is a vacancy. These missed their lab check: 20 in HSE06, mostly in GaN, were too large by 0.17 eV on average (53% of their mean), as an offset and not a factor, though changes within a host were good to 28%."], "members": [{"member": "Sn_Ge–H_i", "note": "0 is never the stable charge."}, {"member": "N_Ge–Sn_Ge", "note": "Its own record has further notes. HSE06's, DD-r²SCAN's and r²SCAN's rest on an extended curve."}]}, {"quantity": "the classical barrier to capturing a hole, in eV, where the level is in the gap and the curves give one under 2.5", "methods_and_checks": ["DFT, in supercells of 120 to 224 sites, with the screened hybrid HSE06, r²SCAN with 1/ε∞ of exact exchange (DD-r²SCAN), the middle-range hybrid HISS and plain r²SCAN. Each has its own band edges and its own curves, along the line between the two charges' minima. A small v is a vacancy. These missed their lab check: half of 16 in HSE06 were 0.12 to 2.3 eV where the measured activation energy is under 0.09, so a high one doesn't show that the real capture is slow."], "members": [{"member": "Sn_Ge–H_i", "note": "0 is never the stable charge. HSE06's, DD-r²SCAN's, HISS's and r²SCAN's rest on an extended curve.", "HSE06": 0.06, "DD-r²SCAN": 0.07, "r²SCAN": 0.01}, {"member": "N_Ge–Sn_Ge", "note": "Its own record has further notes. HSE06's, DD-r²SCAN's, HISS's and r²SCAN's rest on an extended curve.", "HSE06": 0.0, "DD-r²SCAN": 0.01, "HISS": 0.03, "r²SCAN": 0.03}]}]}